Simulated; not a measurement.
{"fragment": "Co(PF3)4", "formula": "CoP4F12", "covered_by": "P*, 8 in the cell, or 5.1 a nm²", "face": "CoSi(100)", "about": "Part of a network of reactions for the thermal atomic layer deposition of CoSi on itself. The slab was cut from the crystal at rev-vdW-DF2's lattice (a = 4.419 Å), and is 7.5 Å thick, with its lowest 50% of atoms held and Co and Si outermost. In rev-vdW-DF2 it had the lowest surface energy, by only 1 to 3%, of 29 endings of 6 low-index faces that aren't polar, each in its smallest cell, at chemical potentials midway between those of the film's equilibria with its two neighbouring solids. In rev-vdW-DF2's tests of this slab with Cl, CO and an adatom, a finer k-mesh than the energies' moved an energy of adsorption by up to 0.008 eV (0.5%), a wider cell (where the site was the same) by 0.005 eV (0.3%), and more held layers by 0.01 eV (0.7%), where the percentages are of those energies' mean size. The clean slab has no moment in rev-vdW-DF2, but r²SCAN+rVV10 has a magnetic state that is 20 meV an atom lower, which isn't used.", "method": "Plane-wave PAW DFT in our DFT code. rev-vdW-DF2 made the structures and vibrations, from starts that learned potentials proposed, and r²SCAN+rVV10, optB88-vdW and RPBE are single points on those structures. optB88-vdW is close kin to rev-vdW-DF2, so their agreement shows little. RPBE has no dispersion, so it binds large fragments too weakly, to the slab and to each other. A star marks what is adsorbed. Energies are electronic, with no zero-point energy unless they say so. PET-MAD ran with D3 dispersion. The slab is Co64Si64, with its lowest 64 atoms held, in a cell of 1.56 nm² by 27.5 Å, with a dipole correction. Its k-mesh is 2×2 shifted for structures and 2×2 shifted for energies, which are extrapolated from a Gaussian smearing of 0.2 eV. Each energy had a search for lower electronic states. rev-vdW-DF2's also tested for a magnet, and the other methods have spin only where it found one. In a bond or a structure the slab's atoms are marked (s) and the layer's (l), and z is from the slab's highest atom under the layer alone. Atoms count as bonded within 1.22 times the sum of their covalent radii plus 0.1 Å, and hollows of different stacking aren't told apart. Wavenumbers are with the slab held still, so by the reduced mass the stretch of a bond to one of its atoms is too low, by up to about half where that atom is much the lighter. The layer is held still too, so the stretch of a heavy atom's bond to one of its light atoms can be several times too low. The layer serves as the surface. Its atoms stay near their places in the lowest arrangement found in which all touch the slab, and none of the slab's moves by over about 1.8 Å. Each energy is taken against that layer alone. Whatever the equation names is added to the whole layer. Whether such a layer would form, or last at a process's temperature, isn't tested here.", "the_layer_alone_in_rev-vdW-DF2": {"copies_by_their_bonds": {"P to 3 Co and 2 Si": 8}}, "known_errors": ["Against 9 binding energies of H, O and small molecules on Ru, Rh and Ir, derived from measurements, the mean absolute error was 0.33 eV (29% of the mean size) in rev-vdW-DF2, 0.49 (43%) in r²SCAN+rVV10, 0.33 (29%) in optB88-vdW and 0.29 (25%) in RPBE. In rev-vdW-DF2, all of them were too strong. RPBE's error is mostly that of NH₃ and two alkanes, which it binds too weakly or not at all. In rev-vdW-DF2, 7 differences between them of over 0.2 eV (0.61 on average) were 25% off, and 100% had the right sign. So rev-vdW-DF2 missed our pass mark (0.2 eV and 25%, with differences under 50% off and 85% right in sign). Trends between faces are barely tested. No measured case had a halogen, a precursor or a large ligand, or was on Mo or a compound.", "In all 26 whole reactions that were checked against tabulated enthalpies (of metal halides, carbonyls and RuO₄), all four methods put the way from the gaseous precursor to the film too far uphill, by a mean 1.6 to 1.9 eV a molecule (47% to 57% of the mean size). Their spread doesn't show this error, and how it's shared among the steps is unknown.", "That check is of clean faces. Among spectators only two values were checked, water's binding among O on Ru and CO's barrier to burning among O on Rh (with 0.44 of a layer, against the measured 0.5), and the mean absolute error was 0.18 eV (20% of the mean size) in rev-vdW-DF2, 0.33 (37%) in r²SCAN+rVV10, 0.18 (21%) in optB88-vdW and 0.27 (30%) in RPBE. These are too few for a pass.", "A lower arrangement may exist. A fragment that is no step's reactant has seldom had such a start.", "Of 161 random states and tops on covered faces, a search twice as long from another seed found one lower by over 0.1 eV for 29 (18%), by 1.12 eV at most, and only a higher one for 25. It found one for 1 of the 2 that had none.", "In 14 random cases with no spin in the narrower cells, VASP's r²SCAN+rVV10 gave the saddles' heights over their two ends within 0.008 eV of this program's on average (1.0% of their mean size), and 0.04 eV at worst."], "search": "The learned potential PET-MAD relaxed 112 starts, and then 96 changes to the lowest. Another learned potential relaxed the lowest again, with more starts. DFT relaxed 4 of the proposed structures.", "reaction": "Co(solid) + 12 HF(g) + 4 PH3(g) → Co(PF3)4* + 12 H2(g)", "its_energy_eV": {"covered": {"rev-vdW-DF2": -7.62, "r²SCAN+rVV10": -8.29, "optB88-vdW": -8.4, "RPBE": -4.19, "range": "4.21 eV, 59% of their mean size (0.78 eV without RPBE)", "signs": "agree"}, "clean": {"rev-vdW-DF2": -8.29, "r²SCAN+rVV10": -9.17, "optB88-vdW": -9.07, "RPBE": -4.77}}, "rise_from_the_clean_face_eV": {"rev-vdW-DF2": 0.67, "r²SCAN+rVV10": 0.88, "optB88-vdW": 0.67, "RPBE": 0.58, "range": "0.30 eV, 43% of their mean size (0.21 eV without RPBE)", "signs": "agree"}, "in_rev-vdW-DF2": {"bonded": "Co to 1 P", "bonded_on_the_clean_face": "F to 1 Co (×2)", "bonds_to_the_slab_Å": {"Co1–P(l)": [2.52]}, "own_bonds_Å": {"Co1–P3": 2.1, "F2–P3": 1.58, "P3–F4": 1.58, "P3–F5": 1.58, "Co1–P7": 2.1, "F6–P7": 1.57, "P7–F8": 1.57, "P7–F9": 1.57, "Co1–P11": 2.08, "F10–P11": 1.59, "P11–F12": 1.58, "P11–F13": 1.58, "Co1–P15": 2.09, "F14–P15": 1.59, "P15–F16": 1.58, "P15–F17": 1.58}, "bader_charge_e": -0.15, "bader_charges_e": {"Co1": 0.03, "F2": -0.81, "P3": 2.33, "F4": -0.8, "F5": -0.79, "F6": -0.78, "P7": 2.42, "F8": -0.78, "F9": -0.79, "F10": -0.79, "P11": 2.33, "F12": -0.81, "F13": -0.8, "F14": -0.79, "P15": 2.32, "F16": -0.81, "F17": -0.81}, "work_function_eV": {"the_layer_alone": 5.17, "with_it": 5.28}, "wavenumbers_cm-1": "17 21 27 32 40 49 50 54 58 68 70 74 93 96 100 169 181 182 200 208 209 213 217 220 315 333 338 344 346 351 359 363 376 385 388 484 488 491 498 782 786 793 797 800 804 811 816 824 852 857 865", "structure_Å": "Co1 0.00 0.00 4.07; F2 -0.78 -2.98 3.11; P3 -1.23 -1.69 3.92; F4 -2.68 -1.55 3.31; F5 -1.66 -2.45 5.25; F6 0.48 -1.27 6.94; P7 -0.02 0.00 6.17; F8 0.81 1.09 6.95; F9 -1.40 0.19 6.90; F10 -0.96 2.76 5.24; P11 -0.89 1.88 3.93; F12 -0.37 3.02 2.97; F13 -2.42 1.97 3.56; F14 2.84 -0.46 5.32; P15 2.07 -0.20 3.95; F16 3.00 0.98 3.46; F17 2.78 -1.36 3.14; P(l) -0.30 -0.11 1.57"}, "notes": ["Co(PF3)4* is bound differently on the clean face (F to 1 Co (×2)), so the two faces' values are of unlike states."], "doubts": ["Some of these results are doubtful; see the notes after them."], "notes_on_the_results": {"doubts": ["Co(PF3)4* moves an atom of the slab or the layer by 0.88 Å, so it doesn't simply lie on the face as that was cut.", "In rev-vdW-DF2 2 of 4 starts of Co(PF3)4* on the clean face didn't stay as they were. The lowest of those became Co(PF3)3* + PF3*, 1.48 eV below the given state, which may be short-lived."]}, "run_times": ["a search for a fragment's layers with the learned potential PET-MAD (160 atoms): 6,233 s on 16 vCPUs (Intel Xeon).", "anneals by molecular dynamics, and relaxations with a learned potential, and not DFT (136 atoms): 139 s on one shared H100.", "relaxations with a learned potential, and not DFT, 2 runs (136 to 153 atoms): 2 to 38 s each on one shared H100.", "rev-vdW-DF2 relaxation of a slab in our DFT code, 9 runs (136 to 153 atoms): 86 to 2,762 s each on 16 vCPUs (AMD EPYC, Intel Xeon).", "rev-vdW-DF2 single point on a slab in our DFT code, with a search for lower electronic states, 4 runs (136 to 153 atoms): 80 to 1,012 s each on 16 vCPUs (AMD EPYC, Intel Xeon).", "a search for a fragment's poses with the learned potential PET-MAD (153 atoms): 2,215 s on 16 vCPUs (Intel Xeon).", "r²SCAN+rVV10 single point on a slab in our DFT code, with a search for lower electronic states, 2 runs (136 to 153 atoms): 220 to 434 s each on 16 vCPUs (AMD EPYC).", "optB88-vdW single point on a slab in our DFT code, with a search for lower electronic states, 2 runs (136 to 153 atoms): 62 to 75 s each on 16 vCPUs (AMD EPYC).", "RPBE single point on a slab in our DFT code, with a search for lower electronic states, 2 runs (136 to 153 atoms): 38 to 59 s each on 16 vCPUs (AMD EPYC).", "rev-vdW-DF2 force constants of an adsorbate by finite differences in our DFT code, 3 runs (153 atoms): 872 to 1,702 s each on 16 vCPUs (AMD EPYC, Intel Xeon)."]}